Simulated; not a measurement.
{"formula": "Hg2CdTeSe2", "space_group": "Cmc2_1", "property": "Bader charges", "method": {"name": "r²SCAN+rVV10, with Bader's analysis of the density", "program": "our DFT code", "known_error": "In our tests on over 100 crystals, our DFT code's and VASP's mean charges of an element differed by 0.01 e in the median, and by about 0.3 e at most, in perchlorates, where our DFT code's match a calculation with all the electrons."}, "notes": ["A Bader charge is not an oxidation state: in a salt it's usually smaller, and in an alloy it also counts how the atoms share the space.", "Our own script averages the atoms' charges, and gives any maximum of the density on a bond between two like atoms of a non-metal or metalloid to those atoms.", "Electrons between the atoms, as in an electride, count as an atom's unless the density has a maximum there.", "The values leave out spin–orbit coupling."], "caution": "The crystal's structure or ground state is in some doubt; see the notes after the results.", "values": {"mean_charges_e": {"Hg": 0.38, "Cd": 0.7, "Te": -0.38, "Se": -0.54}, "mean_basin_volumes_Å3": {"Hg": 28.0, "Cd": 23.2, "Te": 41.1, "Se": 32.0}}, "structure": {"cell": {"a": 13.253, "b": 7.657, "c": 7.261}, "sites": [["Hg", "8b", 0.1714, 0.1624, 0], ["Cd", "4a", 0, 0.3137, 0.4726], ["Te", "4a", 0, 0.3329, 0.861], ["Se", "8b", 0.1694, 0.1632, 0.3675]], "relaxed_in": "r²SCAN+rVV10", "starting_structure": "a calculated one from the Alexandria database"}, "ground_state": {"method": "r²SCAN+rVV10", "program": "our DFT code", "energy_above_hull_meV_per_atom": 43, "magnetic_order": "none"}, "notes_on_the_results": {"notes": ["The remaining notes are on the crystal's structure and ground state.", "The ground state's bands, in r²SCAN+rVV10, touch or overlap only slightly, and that functional can close a real gap."]}, "run_times": {"this_property": ["Our DFT code, r²SCAN+rVV10 single point with Bader charges (12 atoms, 240 k-points): 61 s on 16 vCPUs (Intel Xeon)."]}}